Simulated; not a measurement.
{"formula": "HfTi2AlC", "space_group": "P4/mmm", "property": "orbital make-up of the electronic states", "method": {"name": "r²SCAN, with Löwdin's projections of the states", "program": "our DFT code", "known_error": "In our tests on 61 crystals, our DFT code and VASP agreed within 0.05 eV on a centre and 1 point on a share nine times in ten, but another choice of orbitals often changes a share by 10 to 60% of itself, and typically moves a centre by 0.1 eV, or by 0.3 for an early metal's d and 0.7 for a metal's p."}, "notes": ["Our DFT code projects the states on free atoms' orbitals, made orthogonal by Löwdin's method, and our own script averages over energy, so counts and shares are approximate.", "A shell's centre is the mean energy of the middle 80% of its filled states, over all its element's atoms, and its marks are the means around their 10% and 90% points. Its count includes its share of the bonds, so a formally empty shell has one too.", "Energies are from the Fermi level, and states are counted down to −17 eV. A shell may have gaps between its marks, so its centre is a mean and needn't be a level. Weight in a distant band can pull a mark far out, and the centre too.", "Densities of states are of both spins, and are converged to about 5%, except beside narrow peaks and in dips. Those at the Fermi level are averaged over about 0.1 eV, so beside a steep edge they take in its tail.", "The rest of the states lies in shells that aren't named, such as most elements' outer s, or in no orbital, as between the atoms. Most metals' empty p shells aren't projected on, so their neighbours' counts and shares take in part of that weight.", "These states are calculated without spin–orbit coupling, which would split Hf 5d."], "values": {"filled_shells": {"Hf 5d": {"electrons_per_atom": 3.1, "centre_eV": -2.75, "lower_mark_eV": -6.9, "upper_mark_eV": -0.5}, "Ti 3d": {"electrons_per_atom": 2.8, "centre_eV": -2.12, "lower_mark_eV": -5.6, "upper_mark_eV": -0.3}, "Al 3p": {"electrons_per_atom": 2.5, "centre_eV": -2.52, "lower_mark_eV": -5.0, "upper_mark_eV": -1.8}, "C 2p": {"electrons_per_atom": 3.4, "centre_eV": -3.86, "lower_mark_eV": -5.6, "upper_mark_eV": -2.4}}, "states_at_the_fermi_level_per_eV_per_atom": 0.68, "mean_states_per_eV_per_atom_in_ranges_from_the_fermi_level": {"−1.5 to 0 eV": 0.41, "−0.3 to 0 eV": 0.57, "0 to 0.3 eV": 0.7, "0 to 1.5 eV": 0.9}, "shares_at_the_fermi_level_percent": {"Ti 3d": 67, "Hf 5d": 23, "Al 3p": 2, "C 2p": 2, "the rest": 6}, "states_at_the_fermi_level_per_eV_per_atom_of_its_element": {"Hf 5d": 0.79, "Ti 3d": 1.13, "Al 3p": 0.068, "C 2p": 0.063}}, "structure": {"cell": {"a": 4.185, "c": 4.434}, "sites": [["Hf", "1a", 0, 0, 0], ["Ti", "2e", 0, 0.5, 0.5], ["Al", "1c", 0.5, 0.5, 0], ["C", "1b", 0, 0, 0.5]], "relaxed_in": "r²SCAN", "starting_structure": "a calculated one from the Alexandria database"}, "ground_state": {"method": "r²SCAN", "program": "our DFT code", "energy_above_hull_meV_per_atom": 51, "magnetic_order": "none"}, "notes_on_the_results": {"notes": ["Within 1.5 eV of the Fermi level the density of states, per eV and atom and averaged over about 0.1 eV, is highest (1.26) at +1.05 eV. Within 1.5 eV of the Fermi level it is lowest (0.22) at −1.30 eV."]}, "run_times": {"this_property": ["Our DFT code, r²SCAN single point with density of states (5 atoms, 648 k-points, 3,840-point k-mesh for the density of states): 26 s on 4 vCPUs (AMD EPYC)."]}}